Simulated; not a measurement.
{"material": "amorphous HfSiO₄", "defect": "Sb in place of Si", "method": "These results are calculated by density functional theory, in the hybrid HSE06 unless a key names another functional. The film is modelled by 6 periodic cells, with no surface, which were chosen from 8 for a low energy, a wide gap and few dangling bonds. First the learned potential PET-MAD-S 1.6 quenched them from the melt at about 70 K/ps, with springs to keep hot anions from pairing. r²SCAN then aged each by keeping whichever of over 100 local disturbances lowered it, and r²SCAN+rVV10 relaxed it to zero stress. Plain r²SCAN then relaxed its atoms once more. Each site is a random Si atom of a cell. The film only relaxes about the defect, and isn't melted or annealed with it, so an impurity that was there during growth may be bonded otherwise. Our plane-wave PAW DFT code relaxed each charge at fixed volume and spin, first in r²SCAN (500 eV) from distorted starts and from the neighbouring charges' structures, and then in HSE06 (450 eV) from the best of those, at Γ. Spin–orbit coupling and zero-point motion are left out. Charged cells have Kumagai and Oba's correction, and vertical levels that of Gake et al., both in our own code, with the film's dielectric constants from perturbation theory in r²SCAN, at Γ in one to three of its cells.", "known_error": "In our tests, mostly on vacancies, H and main-group guests in oxides and nitrides, a site's thermodynamic level in HSE06 moved by 0.05 eV in VASP at the same structures (root mean square), by 0.2 in a cell four times as large, and by 0.2 with 60% more starts, which moved a mean of six sites by 0.1. Most hardly moved, and a few by 1 eV or more. Those starts moved HSE06's vertical levels by 0.4 eV, and formation energies in both HSE06 and r²SCAN by 0.2, apart from two sites in Si₃N₄. Where we compared them, HSE06's gaps of such cells lay from about 1.5 eV under measured ones (SiO₂ and AlN) to about 1 over (Nb₂O₅), so whether a level near an edge is in a real film's gap isn't settled.", "check_against_measurements": "In HSE06, eleven vertical levels in amorphous oxides were 0.9 eV from measured absorption, photoemission and detrapping energies (root mean square), which misses our bar of 0.6, though an absorption also has the attraction that these leave out. The error in a change was 1.2 eV, against 2.1 for predicting none. HSE06's thermodynamic levels in two silicate glasses failed against redox potentials in melts: under 80% of pairs were in order, and changes were worse than predicting none. A melt compensates each charge and these cells don't, and the errors follow the defect's charge, by about 1 eV for each unit.", "definitions": "A level is the Fermi level at which two relaxed charges are equal in energy, whatever barrier lies between them. A vertical level keeps the atoms of its first charge, and has no attraction between electron and hole. Each method's edges are its own highest filled and lowest empty levels of the same cell with nothing added. They can be tail states, and they and the film's own traps can lie on the miscoordinated atoms that a fast quench leaves. U is the level at which a charge gains an electron less that at which it loses one. It is given only at sites where every carrier is on or beside the defect, and the spin on the Sb changes in both steps with no bond between anions made or broken, so its mean needn't be the difference of the mean levels. A carrier counts as spread if under about half of it lies in a sphere of 15 atoms' volume. So small a cell can't hold a shallow, hydrogen-like state. A state with no unpaired electron is spin-restricted. Each method has its own state of each charge, which is the lowest that it found, except that one with a spread carrier has to be 0.7 eV lower to count, and one with a carrier trapped elsewhere 0.5 eV. Charges that weren't tried can be lower, as the film itself can trap further carriers. A bond is any contact within 0.45 Å of the covalent radii's sum that no third atom bridges at over 80°. Formation energies have the Fermi level at the method's own valence edge, and exchange atoms with rhombohedral Sb and Si. They leave out what the glass itself gained, where undoing the defect shows a gain. If the Sb held all the change, its formal valence would be the charge plus 4. An atom's spin or share is that in its Voronoi cell.", "charges_tried": ["+1", "0", "−1"], "site": "4 of 6", "place_angstrom": [11.12, 10.73, 5.34], "bonds_of_the_Si_that_was_there_in_r2scan": "O at 1.59, O at 1.63, O at 1.65, O at 1.67 Å", "the_host_cells_atoms_by_number_of_bonds_in_r2scan": {"Hf": {"5": 4, "6": 9, "7": 5}, "O": {"2": 37, "3": 33, "4": 2}, "Si": {"4": 18}}, "structure_before_relaxing_made_from_the_r2scan_host": {"lattice_angstrom": [[11.671, 0.136, -0.065], [0.136, 11.793, 0.113], [-0.066, 0.114, 11.023]], "positions_angstrom": {"Hf1": [11.41, 11.2, 8.56], "Hf2": [4.65, 9.94, 5.41], "Hf3": [6.62, 8.73, 2.95], "Hf4": [5.67, 0.86, 3.98], "Hf5": [9.27, 8.8, 1.05], "Hf6": [10.23, 3.2, 1.16], "Hf7": [3.83, 8.27, 1.97], "Hf8": [5.29, 6.45, 5.55], "Hf9": [5.61, 5.52, 9.22], "Hf10": [6.31, 8.98, 8.08], "Hf11": [10.28, 2.3, 8.36], "Hf12": [6.39, 11.01, 0.47], "Hf13": [8.24, 10.66, 5.15], "Hf14": [5.71, 2.35, 0.66], "Hf15": [7.97, 11.83, 8.65], "Hf16": [9.15, 7.39, 5.7], "Hf17": [7.79, 4.68, 6.71], "Hf18": [9.25, 2.15, 4.93], "O19": [7.54, 10.64, 6.95], "O20": [0.67, 1.09, 8.43], "O21": [11.48, 3.58, 7.49], "O22": [1.17, 6.86, 9.68], "O23": [1.81, 2.32, 6.34], "O24": [0.93, 4.69, 5.54], "O25": [10.71, 7.82, 8.32], "O26": [3.38, 10.98, 4.02], "O27": [9.76, 3.53, 10.1], "O28": [8.96, 8.13, 10.3], "O29": [9.8, 1.26, 1.34], "O30": [9.29, 5.88, 3.7], "O31": [0.27, 10.84, 6.74], "O32": [4.72, 10.29, 7.57], "O33": [9.98, 5.2, 1.3], "O34": [6.14, 0.87, 2.03], "O35": [3.28, 0.73, 7.89], "O36": [2.2, 9.01, 2.75], "O37": [5.1, 0.8, 10.74], "O38": [0.75, 9.47, 9.25], "O39": [7.55, 3.04, 0.27], "O40": [1.28, 7.79, 7.23], "O41": [2.63, 3.85, 2.88], "O42": [7.49, 4.55, 8.91], "O43": [5.82, 8.44, 6.19], "O44": [0.48, 3.04, 1.47], "O45": [7.77, 3.82, 4.8], "O46": [8.24, 8.19, 7.69], "O47": [6.71, 10.28, 9.63], "O48": [8.19, 11.91, 10.83], "O49": [2.85, 3.02, 0.34], "O50": [10.01, 11.86, 4.85], "O51": [3.21, 7.4, 0.32], "O52": [4.95, 3.49, 9.88], "O53": [6.02, 0.78, 8.04], "O54": [11.15, 2.63, 5.03], "O55": [9.58, 10.19, 8.83], "O56": [1.72, 5.28, 0.78], "O57": [2.62, 9.2, 5.48], "O58": [9.0, 2.96, 6.75], "O59": [11.02, 7.04, 5.2], "O60": [4.76, 8.36, 3.94], "O61": [8.16, 2.05, 8.95], "O62": [5.77, 5.23, 7.15], "O63": [3.35, 5.34, 9.81], "O64": [4.64, 2.51, 4.15], "O65": [10.49, 0.72, 9.95], "O66": [5.55, 7.44, 8.97], "O67": [5.17, 9.63, 1.46], "O68": [9.67, 0.57, 7.51], "O69": [6.45, 5.68, 0.0], "O70": [5.45, 6.95, 2.13], "O71": [7.2, 4.95, 2.42], "O72": [1.85, 6.92, 4.72], "O73": [10.32, 10.45, 0.78], "O74": [4.59, 5.15, 4.21], "O75": [0.56, 10.4, 4.23], "O76": [7.75, 9.99, 1.79], "O77": [9.26, 3.27, 3.03], "O78": [0.17, 5.55, 3.18], "O79": [9.28, 5.81, 6.89], "O80": [6.27, 10.54, 4.17], "O81": [7.31, 6.32, 5.37], "O82": [7.77, 7.42, 1.72], "O83": [2.49, 3.04, 8.75], "O84": [10.49, 7.73, 2.14], "O85": [10.0, 9.55, 5.61], "O86": [8.04, 8.71, 4.37], "O87": [7.51, 0.94, 4.7], "O88": [4.97, 3.69, 1.9], "O89": [4.8, 0.22, 5.76], "O90": [3.67, 6.99, 6.59], "Si91": [9.37, 8.56, 8.81], "Si92": [6.72, 6.18, 1.47], "Si93": [3.33, 3.66, 9.94], "Si94": [0.61, 7.98, 8.66], "Si95": [10.43, 6.18, 2.49], "Si96": [9.82, 11.92, 0.34], "Si97": [4.7, 0.16, 7.4], "Si98": [4.22, 3.85, 3.33], "Si99": [2.11, 9.98, 4.02], "Si100": [0.49, 3.26, 6.1], "Si101": [2.05, 1.76, 7.84], "Si102": [0.53, 5.99, 4.7], "Si103": [2.3, 6.34, 10.68], "Si104": [8.12, 3.38, 9.85], "Si105": [1.89, 3.8, 1.45], "Si106": [8.33, 4.56, 3.47], "Si107": [2.34, 7.66, 6.06], "Sb108": [11.12, 10.73, 5.34]}}, "gap_in_hse06_ev": 5.93, "gap_in_r2scan_ev": 4.77, "levels": [{"charges": "+1/0", "above_valence_edge_in_hse06_ev": 2.51, "below_conduction_edge_in_hse06_ev": 3.42, "above_valence_edge_in_r2scan_ev": 1.6}, {"charges": "0/−1", "above_valence_edge_in_hse06_ev": 2.22, "below_conduction_edge_in_hse06_ev": 3.71, "above_valence_edge_in_r2scan_ev": 1.42}, {"charges": "+1/−1", "above_valence_edge_in_hse06_ev": 2.37, "below_conduction_edge_in_hse06_ev": 3.57, "above_valence_edge_in_r2scan_ev": 1.51}], "vertical_levels": [{"from_charge": "+1", "to_charge": "0", "above_valence_edge_in_hse06_ev": 5.09, "below_conduction_edge_in_hse06_ev": 0.85}, {"from_charge": "0", "to_charge": "+1", "above_valence_edge_in_hse06_ev": 0.35, "below_conduction_edge_in_hse06_ev": 5.58}, {"from_charge": "0", "to_charge": "−1", "above_valence_edge_in_hse06_ev": 3.76, "below_conduction_edge_in_hse06_ev": 2.17}, {"from_charge": "−1", "to_charge": "0", "above_valence_edge_in_hse06_ev": 0.83, "below_conduction_edge_in_hse06_ev": 5.1}], "u_by_charge_in_hse06_ev": {"0": -0.29}, "states_in_hse06": [{"charge": "+1", "unpaired_electrons": 0, "lowest_of_the_charges_tried_at_fermi_levels": "below 2.37 eV", "formation_energy_in_r2scan_ev": 3.75, "correction_included_in_hse06_ev": 0.31, "bonds_of_the_added_Sb": "O at 1.86, O at 1.91, O at 1.92, O at 1.94, O at 2.07 Å", "unpaired_electrons_tried_in_either_method": [0], "starts": {"HSE06": 1, "r²SCAN": 7}, "largest_force_ev_per_angstrom": 0.022, "relaxed_positions_of_atoms_that_moved_over_0.15_angstrom": {"Hf1": [11.59, 11.16, 8.81], "Hf2": [4.68, 9.74, 5.55], "Hf4": [5.39, 0.71, 3.99], "Hf11": [10.28, 2.23, 8.21], "Hf12": [6.32, 11.02, 0.61], "Hf15": [7.79, 11.73, 8.76], "Hf18": [9.09, 2.18, 4.77], "O20": [0.71, 1.13, 8.6], "O26": [3.65, 11.13, 3.98], "O31": [0.72, 10.57, 7.08], "O32": [4.71, 10.16, 7.7], "O34": [6.02, 0.78, 2.05], "O36": [2.25, 9.3, 2.76], "O38": [0.84, 9.41, 9.52], "O39": [7.46, 2.91, 0.14], "O40": [1.47, 7.88, 7.37], "O42": [7.42, 4.39, 8.8], "O43": [6.12, 8.49, 6.2], "O50": [9.8, 11.96, 4.6], "O53": [5.89, 0.7, 8.19], "O57": [2.55, 9.42, 5.4], "O58": [8.9, 2.88, 6.65], "O61": [8.2, 1.91, 8.82], "O64": [4.52, 2.43, 4.22], "O65": [10.34, 0.72, 9.84], "O68": [10.26, 0.49, 7.1], "O75": [0.81, 11.04, 4.29], "O85": [9.94, 9.7, 5.75], "O87": [7.32, 0.92, 4.67], "O89": [4.8, 0.04, 5.88], "O90": [3.85, 7.58, 6.42], "Si97": [4.63, 0.03, 7.5], "Si99": [2.25, 10.33, 3.99], "Si104": [8.09, 3.24, 9.75], "Si107": [2.34, 7.9, 6.06], "Sb108": [11.19, 11.16, 5.66]}}, {"charge": "0", "unpaired_electrons": 1, "carriers": "on or beside the defect", "formation_energy_in_r2scan_ev": 5.34, "bonds_of_the_added_Sb": "O at 1.87, O at 1.96, O at 2.02, O at 2.04 Å", "atoms_with_most_spin": [{"atom": "Sb108", "spin": 0.41}, {"atom": "O75", "spin": 0.22, "from_the_added_atom_angstrom": 2.0, "bonds": "Si at 1.61, Sb at 2.02 Å"}, {"atom": "O85", "spin": 0.21, "from_the_added_atom_angstrom": 2.0, "bonds": "Sb at 2.04, Hf at 2.12, Hf at 2.21 Å"}], "unpaired_electrons_tried_in_either_method": [1], "starts": {"HSE06": 1, "r²SCAN": 14}, "largest_force_ev_per_angstrom": 0.023, "relaxed_positions_of_atoms_that_moved_over_0.15_angstrom": {"Hf2": [4.72, 9.77, 5.52], "Hf4": [5.46, 0.74, 3.99], "O22": [1.3, 6.93, 9.56], "O26": [3.84, 11.17, 3.82], "O28": [9.11, 8.11, 10.33], "O36": [2.37, 9.34, 2.6], "O40": [1.36, 8.03, 7.15], "O43": [6.1, 8.47, 6.2], "O50": [9.86, 11.84, 4.67], "O57": [2.56, 9.53, 5.24], "O75": [1.06, 11.29, 3.94], "O85": [9.81, 9.53, 5.93], "O86": [8.17, 8.72, 4.29], "O87": [7.37, 0.91, 4.77], "O89": [4.79, 0.07, 5.85], "O90": [3.81, 7.66, 6.35], "Si99": [2.42, 10.44, 3.77], "Si107": [2.33, 8.0, 5.9], "Sb108": [11.3, 10.56, 5.0]}}, {"charge": "−1", "unpaired_electrons": 0, "carriers": "on or beside the defect", "lowest_of_the_charges_tried_at_fermi_levels": "above 2.37 eV", "formation_energy_in_r2scan_ev": 6.77, "correction_included_in_hse06_ev": -0.01, "bonds_of_the_added_Sb": "O at 1.92, O at 2.01, O at 2.06, O at 2.39 Å", "unpaired_electrons_tried_in_either_method": [0, 2], "starts": {"HSE06": 1, "r²SCAN": 18}, "largest_force_ev_per_angstrom": 0.034, "relaxed_positions_of_atoms_that_moved_over_0.15_angstrom": {"Hf1": [11.33, 11.2, 8.25], "Hf2": [4.77, 9.79, 5.52], "Hf4": [5.53, 0.75, 4.02], "Hf13": [8.22, 10.64, 5.3], "O19": [7.4, 10.64, 7.1], "O20": [0.59, 1.08, 8.29], "O22": [1.31, 6.99, 9.58], "O26": [3.96, 11.17, 3.81], "O28": [9.17, 8.13, 10.37], "O29": [9.91, 1.27, 1.21], "O31": [0.31, 10.81, 6.51], "O32": [4.68, 10.19, 7.68], "O36": [2.43, 9.41, 2.61], "O38": [0.75, 9.6, 9.15], "O40": [1.38, 8.0, 7.14], "O43": [6.13, 8.47, 6.21], "O46": [8.21, 8.08, 7.9], "O50": [9.85, 11.83, 4.64], "O53": [5.91, 0.72, 8.2], "O57": [2.61, 9.57, 5.24], "O65": [10.42, 0.68, 9.78], "O68": [9.56, 0.6, 7.34], "O75": [1.21, 11.44, 3.93], "O80": [6.37, 10.44, 4.27], "O85": [9.67, 9.47, 6.08], "O86": [8.24, 8.72, 4.24], "O87": [7.38, 0.94, 4.86], "O89": [4.8, 0.08, 5.87], "O90": [3.82, 7.68, 6.34], "Si94": [0.67, 8.1, 8.59], "Si99": [2.49, 10.53, 3.77], "Si107": [2.34, 8.05, 5.88], "Sb108": [11.35, 10.48, 4.7]}}]}